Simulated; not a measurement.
{"formula": "Ba6Mg5Zn", "space_group": "Cmmm", "property": "optical response and colour of a metal", "method": {"name": "r²SCAN", "program": "dft", "known_error": "In our tests on 21 metals, its reflectance near 633 nm missed the measured one by 4 percentage points in the median, but by 19 to 28 in copper, TiN and AuAl₂, and in an earlier test by 38 in VN."}, "notes": ["The spectrum is that of independent particles, without local fields or spin–orbit coupling. The free electrons' damping isn't calculated, but taken as 0.1 eV. The transitions between bands are smeared by 0.1 eV, and their lifetimes, which would smooth peaks and dips, are left out.", "A reflectance is a flat surface's at normal incidence, and the colour is that of its mirror reflection in daylight. They and ε are means over polarisations. The film is free-standing and has that mean ε, and the sunlight is AM1.5G. The sphere is far smaller than the wavelength, and a value for a range is a mean over photon energy. The dip is the lowest clear local minimum from 390 to 750 nm, and its place is only rough.", "The lowest plasmon is taken as the first energy at which ε₁ rises through zero with an ε₂ under 2, or under 5 if that zero is sharp. The strongest peak of energy loss can lie far higher."], "structure": {"cell": {"a": 6.093, "b": 18.324, "c": 8.71}, "sites": [["Ba", "4k", 0, 0, 0.2634], ["Ba", "8n", 0, 0.3399, 0.2564], ["Mg", "2b", 0.5, 0, 0], ["Mg", "4i", 0, 0.1696, 0], ["Mg", "4j", 0, 0.1762, 0.5], ["Zn", "2c", 0.5, 0, 0.5]], "relaxed_in": "r²SCAN", "starting_structure": "a calculated one from the Alexandria database"}, "values": {"unscreened_plasma_energy_of_free_electrons_eV": 3.47, "least_unscreened_plasma_energy_over_polarisations_eV": 3.13, "polarisation_of_plasmon_and_onset": "along a", "lowest_plasmon_eV": 7.78, "interband_onset_eV": null, "reflectance_percent": {"450 nm": 49, "550 nm": 57, "633 nm": 50, "650 nm": 49}, "permittivity_at_633_nm": {"ε1": -1.7, "ε2": 14}, "dip_in_reflectance": {"wavelength_nm": 720, "reflectance_percent": 46}, "interband_ε2": {"0.5 eV": 44, "0.75 eV": 34, "1 eV": 20, "1.25 eV": 10, "1.5 eV": 9.5, "2 eV": 14, "3 eV": 6.9, "5 eV": 2.2}, "plasmonic_quality_−ε1/ε2_at_633_nm": 0.12, "colour_CIELAB": {"L*": 79, "a*": -5, "b*": 4, "C*": 7}, "sunlight_absorbed_by_an_opaque_piece_percent": 41, "daylight_through_a_10_nm_film_percent": 36, "width_of_hyperbolic_range_eV": 0.0, "absorption_of_a_small_sphere_in_water_um2_per_um3": {"400 to 700 nm": 29, "700 to 1350 nm": 11}, "mean_interband_ε2_from_800_to_2500_nm": 22}, "ground_state": {"method": "r²SCAN", "program": "dft", "energy_above_hull_meV_per_atom": 37, "magnetic_order": "none"}, "notes_on_the_results": {"notes": ["The free electrons' plasma energy is 3.47 eV (3.7 along a, 3.5 along b and 3.1 along c). The plasmon is given for light polarised along a, where the crystal conducts best. With the transitions between bands, the lowest plasmon lies at 7.78 eV, where that polarisation's ε₁ rises through zero and ε₂, with the free electrons' part, is 0.58. By axis, the lowest plasmons are: 7.78 eV along a, none under 8 eV along b and 7.84 eV along c.", "Up to 8 eV, the mean ε₂ of the transitions between bands has a local peak of 14 at 2.0 eV. For light polarised along a, the ε₂ of the transitions between bands is already over 1 at 0.3 eV, the lowest energy that is looked at, so no onset is given. A clear window, in which it stays under 1 just above the plasmon, is looked for only where the plasmon lies under 5 eV.", "The absorption of a small sphere of it in water has no strong, clear peak between 0.5 and 5 eV, but rises to 167 μm² per μm³ by 5 eV. The sphere's plasmon needs ε₁ near −3.5 and a small ε₂.", "From 7.78 eV to 8 eV, the highest that is looked at, ε₁ is negative for one polarisation and positive for another. But to count as hyperbolic it has to be larger in size than ε₂ in both, and no such range is 0.05 eV wide. Within that stretch it comes nearest at 7.87 eV, where ε is 0.03 + 0.60i along a, −0.04 + 0.59i along b and 0.01 + 0.61i along c."]}, "run_times": {"this_property": ["r²SCAN single point with independent-particle optics (12 atoms, 144 k-points, 219 bands, k·p interpolation between the k-points): 3.3 min on 4 vCPUs (AMD EPYC)."]}}